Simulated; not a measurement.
{"formula": "YH2Br", "space_group": "R-3m", "property": "band gap", "method": {"name": "HSE06, without phonons or spin–orbit coupling, but for the values that name the coupling", "program": "dft", "known_error": "In our tests on 150 semiconductors to which it gave 1 to 4 eV, HSE06 missed the measured gap by 0.3 eV on average, and was up to about 1 eV too narrow in ionic ones."}, "notes": ["HSE06's band edges were sought on its k-mesh, at points where the ground state's bands lie at or near their edges, and where its own levels pointed to a narrower gap. So a place that symmetry doesn't fix is usually taken from those bands, and is only rough.", "Coordinates of k are in the reciprocal axes of the conventional cell."], "values": {"band_gap_eV": 2.4, "gap_type": "indirect", "valence_top_at": "Γ", "conduction_bottom_at": "near k = (0.1, 0.1, 0)", "least_direct_gap_eV": 2.7, "least_direct_gap_at": "Γ", "band_gap_with_spin_orbit_eV": 2.4}, "structure": {"cell": {"a": 3.743, "c": 30.84}, "sites": [["Y", "6c", 0, 0, 0.1148], ["H", "6c", 0, 0, 0.1867], ["H", "6c", 0, 0, 0.4544], ["Br", "6c", 0, 0, 0.2814]], "relaxed_in": "r²SCAN+rVV10", "starting_structure": "a calculated one, made by putting other elements into a structure from the Materials Project or the Crystallography Open Database and relaxing it with the learned potential PET-OMat"}, "ground_state": {"method": "r²SCAN+rVV10", "program": "dft", "energy_above_hull_meV_per_atom": 0, "band_gap_eV": 1.97, "magnetic_order": "none"}, "notes_on_the_results": {"notes": ["Spin–orbit coupling doesn't change the gap in r²SCAN on this structure, and so is taken not to change HSE06's."]}, "run_times": {"this_property": ["HSE06 single point with band energies (8 atoms, 100 k-points, bands at 2 k-points): 18 s on 16 vCPUs (Intel Xeon).", "r²SCAN single point, 2 runs (8 atoms): 5 s (100 k-points) and 9 s (432 k-points) on 4 vCPUs (Intel Xeon).", "r²SCAN single point with band energies, 3 runs (8 atoms, 100 k-points): from 5 s (bands at 8 k-points) to 9 s (bands at 60 k-points) on 4 vCPUs (Intel Xeon), summing to 20 s.", "r²SCAN+SOC single point with band energies (8 atoms, 100 k-points, with a search for the band edges over many further k-points): 6 s on 16 vCPUs (Intel Xeon).", "Together these used 8.7 vCPU-minutes.", "Of these, the runs added for a study of the band edges with spin–orbit coupling (methods run: r²SCAN, r²SCAN+SOC) used 3.9 vCPU-minutes.", "A calculation may also rest on runs that weren't added for it."]}}